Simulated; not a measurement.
{"formula": "TmRh4B4", "space_group": "P4_2/nmc", "property": "electric field gradients and quadrupole couplings", "method": {"name": "r²SCAN", "program": "our DFT code", "known_error": "In our tests on 74 crystals, 83 quadrupole couplings of various elements lay typically 10% from the measured ones, and within 25% four times in five, though small ones can be far off."}, "notes": ["The gradients are for atoms at rest. Vzz is the tensor's principal value of largest size. A coupling is the size of eQVzz/h, for the isotope's tabulated quadrupole moment Q (Stone, IAEA, INDC(NDS)-0833, 2021).", "In our tests on five metals of lanthanides with 4f in the core, each relaxed in both codes, our DFT code's and VASP's gradients at atoms other than the lanthanide and Pt differed by up to a quarter, and small ones and their asymmetries by more.", "Any hyperfine field from the 4f moments of Tm is left out.", "The remaining notes are on the crystal's structure and ground state.", "Tm is calculated as trivalent, with its 4f electrons held in the core, so their moment and levels are left out. Its PAW file is pslibrary's, regenerated with an added f projector that was set by agreement with VASP."], "caution": "Some of these results are doubtful; see the notes after them.", "values": {"sites": {"Tm": {"Vzz_1e21_V_per_m2": null}, "Rh": {"Vzz_1e21_V_per_m2": -2.98, "asymmetry": 0.47}, "B": {"Vzz_1e21_V_per_m2": -0.43, "asymmetry": 0.44, "Vzz_axis": "at 23° to its shortest bond (to B)", "isotope": "11B", "quadrupole_coupling_size_MHz": 0.422, "highest_NQR_line_MHz": 0.218}}}, "structure": {"origin_choice": 2, "cell": {"a": 5.292, "c": 7.376}, "sites": [["Tm", "2a", 0.75, 0.25, 0.75], ["Rh", "8g", 0.25, 0.5015, 0.6035], ["B", "8g", 0.25, 0.0801, 0.8986]], "relaxed_in": "r²SCAN", "starting_structure": "a calculated one from the Materials Project"}, "ground_state": {"method": "r²SCAN", "program": "our DFT code", "energy_above_hull_meV_per_atom": 16, "magnetic_order_without_4f_moments": "none"}, "notes_on_the_results": {"notes": ["In 10²¹ V/m², Vzz comes out as −14.8 (asymmetry 0.00) at Tm. That isn't given as a value, since the 4f electrons are frozen as a round shell, which leaves out their own gradient.", "By Löwdin's projections, B's p orbital along the axis of Vzz holds 0.87 electrons, and the two across it 0.84 each on average. These counts move charge from anions to cations, so they compare only between sites with like neighbours, and to about 0.03 electron. In our tests an imbalance of under 0.2 electron followed the gradient poorly.", "At Rh, a coarser mesh of k-points may change the gradient by up to a quarter, or by 0.04 × 10²¹ V/m² where it is small."]}, "run_times": {"this_property": ["Our DFT code, r²SCAN single point with electric field gradients, 2 runs (18 atoms): 10 s (490 k-points) and 12 s (864 k-points) on 16 vCPUs (AMD EPYC).", "Our DFT code, r²SCAN single point (18 atoms, 490 k-points): 12 s on 16 vCPUs (AMD EPYC).", "Together these used 9.1 vCPU-minutes."]}}